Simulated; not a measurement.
{"formula": "Sr2Cu3O5", "space_group": "Immm", "property": "surface energy and band edges", "of": {"face": "(0 1 1)", "terminations": ["half a plane of O, with Cu at 0.40 Å and O at 0.79 Å beneath it as cut", "half a plane of O, with Cu at 0.41 Å and O at 0.68 Å beneath it as cut"]}, "method": {"name": "r²SCAN on a slab", "program": "dft"}, "notes": ["The cut leaves half of one plane on each side, and a face that ends in a whole plane can have very different values.", "The cut breaks 12.4 Cu–O (1.93 to 1.99 Å) and 12.4 Sr–O (2.59 Å) bonds per nm², for the two new faces together.", "The slab's two sides differ, so its energy and stress are their means, and any pair of numbers is in the order of the terminations.", "The slab is bare and stoichiometric. A learned potential (PET-OMat) chose its cut and starting positions, from which r²SCAN relaxed it, with its middle held.", "The remaining notes are on the crystal's structure and ground state.", "A real form can lie above another if it is made at high pressure or temperature. DFT can also misrank two forms, as r²SCAN puts rutile above anatase, and hcp Co above bcc.", "r²SCAN can choose the wrong magnetic order, or give one to a crystal that really has none."], "caution": "Some of these results are doubtful; see the notes after them.", "structure": {"cell": {"a": 3.409, "b": 3.902, "c": 18.587}, "sites": [["Sr", "4i", 0, 0, 0.3941], ["Cu", "2a", 0, 0, 0], ["Cu", "4i", 0, 0, 0.2112], ["O", "2d", 0.5, 0, 0.5], ["O", "4i", 0, 0, 0.1039], ["O", "4j", 0.5, 0, 0.2823]], "relaxed_in": "r²SCAN", "starting_structure": "a calculated one from the Materials Project", "slab": {"atoms": 100, "thickness_A": 19.1, "surface_cell": {"a": 6.82, "b": 9.65, "gamma": 79.8}}}, "values": {"mean_surface_energy_J_per_m2": null, "ionisation_energy_eV": null, "electron_affinity_eV": null}, "ground_state": {"method": "r²SCAN", "program": "dft", "energy_above_hull_meV_per_atom": 46, "magnetic_order": "antiferromagnetic"}, "notes_on_the_results": {"notes": ["More than 3.5 Å below the face, neighbouring atoms move 0.5 Å against each other as the slab relaxes, so it may no longer be a piece of this crystal. So its figures are unreliable, and none is given as a value.", "The remaining notes are on the crystal's structure and ground state.", "Another structure of this formula, one from the Materials Project in space group Cmmm, lies 38 meV per atom below the crystal.", "Without a U, the gap in r²SCAN of a compound with moments on an open d shell can be several times too narrow."], "on_the_method": {"known_error": "None applies, since it gives no value."}}, "run_times": {"this_property": ["The learned potential PET-OMat, first guess at the structure, which DFT may not use (20 atoms): 9 s on 4 vCPUs (AMD EPYC).", "The learned potential PET-OMat, screening and relaxations of candidate slabs, 5 runs: from 1.7 min (at most 96 atoms, 1 face) to 5.7 min (at most 96 atoms, 9 faces) on 16 vCPUs (AMD EPYC), summing to 16 min.", "r²SCAN single point, 5 runs (spin-polarised, cell with vacuum): from 5.7 min (60 atoms, 36 k-points) to 2.1 h (100 atoms, 48 k-points) on 32 vCPUs, summing to 4.9 h.", "r²SCAN single point, 13 runs (spin-polarised): from 40 s (20 atoms, 144 k-points) to 55 min (100 atoms, 15 k-points, cell with vacuum) on 16 vCPUs (AMD EPYC), summing to 2.9 h.", "r²SCAN relaxation in a fixed cell, 6 runs (spin-polarised, cell with vacuum): from 7.3 min (40 atoms, 25 k-points, 6 steps) to 2.5 h (100 atoms, 12 k-points, 11 steps) on 16 vCPUs (AMD EPYC), summing to 6.1 h.", "r²SCAN relaxation in a fixed cell, 2 runs (spin-polarised, cell with vacuum): 69 min (80 atoms, 9 k-points, 6 steps) and 82 min (120 atoms, 20 k-points, 9 steps) on 32 vCPUs (AMD EPYC).", "r²SCAN single point with band energies, 3 runs (spin-polarised): from 22 s (20 atoms, 108 k-points, bands at 1 k-point) to 78 min (100 atoms, 15 k-points, bands at 17 k-points, cell with vacuum) on 16 vCPUs (AMD EPYC), summing to 1.8 h.", "r²SCAN single point with band energies (20 atoms, 36 k-points, bands at 1 k-point, spin-polarised): 30 s on 4 vCPUs (AMD EPYC).", "HSE06 single point with band energies (20 atoms, 36 k-points, bands at 6 k-points, spin-polarised): 3.5 min on 16 vCPUs (AMD EPYC).", "HSE06 single point, with its SCF unconverged (40 atoms, 16 k-points, spin-polarised, cell with vacuum): 5.8 min on 16 vCPUs (AMD EPYC).", "HSE06 single point, with its SCF unconverged (80 atoms, 9 k-points, spin-polarised, cell with vacuum): 19 min on 32 vCPUs (AMD EPYC).", "HSE06 single point (40 atoms, 16 k-points, spin-polarised, cell with vacuum): 79 min on 16 vCPUs (AMD EPYC).", "r²SCAN relaxation in a fixed cell, with its SCF unconverged (80 atoms, 9 k-points, spin-polarised, cell with vacuum): 13 min on 16 vCPUs (AMD EPYC).", "HSE06 single point, unfinished (80 atoms, 9 k-points, spin-polarised, cell with vacuum): 5.0 h on 32 vCPUs (AMD EPYC).", "r²SCAN single point, with its SCF unconverged, 2 runs (100 atoms, 15 k-points, spin-polarised, cell with vacuum): 51 min to 2.4 h each on 16 vCPUs (AMD EPYC).", "r²SCAN single point, out of memory (100 atoms, 15 k-points, spin-polarised, cell with vacuum): 3 s on 32 vCPUs (AMD EPYC).", "Together these used 663 vCPU-hours.", "These runs were for 5 cuts of its faces together."]}}